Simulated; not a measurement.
{"formula": "Zr3O3N2", "space_group": "Cm", "property": "self-trapping of a carrier as a small polaron", "of": {"carrier": "electron"}, "method": {"name": "r²SCAN supercell at one k-point, searched from several distortions in PBEsol, with the carrier's self-interaction avoided by taking its energy from an orbital of the distorted, neutral cell and its forces from a run with a twentieth of it, and corrected for the cell's size", "program": "VASP 6.6.1, with our DFT code for the permittivities, and pydefect 0.10.1 for the correction", "known_error": "In 34 cases in oxides and halides, of which only three were free holes, it agreed with measurement on whether a carrier traps itself."}, "notes": ["Only a few of the crystal's bonds and sites were distorted, so a trap elsewhere isn't ruled out.", "The remaining notes are on the crystal's structure and ground state.", "The gap in r²SCAN is typically 20 to 30% too narrow, by our tests."], "values": {"trapping_energy_eV": 0.0}, "structure": {"cell": {"a": 10.599, "b": 4.053, "c": 10.655, "beta": 90.39}, "sites": [["Zr", "2a", 0, 0, 0], ["Zr", "2a", 0.0025, 0, 0.3707], ["Zr", "2a", 0.0473, 0, 0.6823], ["Zr", "2a", 0.665, 0, 0.1903], ["Zr", "2a", 0.7147, 0, 0.4939], ["Zr", "2a", 0.7173, 0, 0.8711], ["O", "2a", 0.5504, 0, 0.0058], ["O", "2a", 0.6104, 0, 0.6866], ["O", "2a", 0.8093, 0, 0.046], ["O", "2a", 0.8124, 0, 0.3187], ["O", "2a", 0.8975, 0, 0.8155], ["O", "2a", 0.9018, 0, 0.5503], ["N", "2a", 0.0934, 0, 0.1785], ["N", "2a", 0.1531, 0, 0.8607], ["N", "2a", 0.1578, 0, 0.516], ["N", "2a", 0.5596, 0, 0.3595]], "relaxed_in": "r²SCAN", "starting_structure": "a calculated one from the Materials Project"}, "ground_state": {"method": "r²SCAN", "program": "our DFT code", "energy_above_hull_meV_per_atom": 3, "magnetic_order": "none"}, "notes_on_the_results": {"notes": ["The supercell has 80 atoms, and its images lie 10.6 Å apart. In that cell, at one mean-value k-point, away from Γ, VASP relaxed four starting distortions with PBEsol, and then with r²SCAN the two lowest that stayed localised and the likeliest that didn't. In r²SCAN, at that k-point, the undistorted cell's lowest empty orbital is 95% on Zr, counting only what lies within spheres about the atoms, which would miss much of it if it is s-like.", "No self-trapped electron was found. Held on a single Zr (one with 2 N and 4 O neighbours), it costs 0.02 eV more than a free electron at the conduction-band bottom, and is on the verge of spreading out. So the trapping energy is given as 0, though that cost is within this method's error. A large polaron, wider than the cell, isn't ruled out.", "A starting distortion around a single atom was calculated for Zr, and for no other element. A lower state may have been missed, since the starting structures covered three of the six sites of Zr."]}, "run_times": {"this_property": ["Our DFT code, r²SCAN single point (16 atoms, 48 k-points): 8 s on 4 vCPUs (AMD EPYC).", "Our DFT code, r²SCAN DFPT Γ-point phonons, permittivity and Born charges with their ground state (16 atoms, 48 k-points, further k-points of its own for the field's response): 48 s on 16 vCPUs (AMD EPYC).", "pydefect, finite-size charge corrections, 7 runs: 3 to 5 s each on 4 vCPUs (AMD EPYC), summing to 27 s."]}}